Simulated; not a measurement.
{"formula": "Ag3Hg2In3Te8", "space_group": "P-4", "property": "electric field gradients and quadrupole couplings", "method": {"name": "r²SCAN+rVV10", "program": "dft", "known_error": "These runs use's own PAW data, which differ from the ground state's."}, "notes": ["The gradients are for atoms at rest. Vzz is the tensor's principal value of largest size. A coupling is the size of eQVzz/h, for the isotope's tabulated quadrupole moment Q (Stone, IAEA, INDC(NDS)-0833, 2021). A site's number counts its element's sites in the structure's order.", "Spin–orbit coupling is left out, which can move the gradients at and beside Hg, In and Te. In our tests it moved some heavy elements' by next to nothing, and Bi's in Bi₂Se₃ by over half.", "The remaining notes are on the crystal's structure and ground state.", "The ground state's band edges weren't searched for again with spin–orbit coupling, so its gap with that may be too wide. The ground state's two gaps alone don't show whether spin–orbit coupling has inverted the bands.", "r²SCAN+rVV10 puts Cu's and Ag's filled d levels too high, so such a compound's gap is typically 0.6 to 1.1 eV too narrow, and can close.", "With spin–orbit coupling a gap in r²SCAN+rVV10 is usually too narrow, unless the bands are inverted, so it needn't be nearer the real one than the gap without."], "caution": "Some of these results are doubtful; see the notes after them.", "structure": {"cell": {"a": 6.488, "c": 12.83}, "sites": [["Ag", "1a", 0, 0, 0], ["Ag", "2g", 0, 0.5, 0.2454], ["Hg", "1b", 0, 0, 0.5], ["Hg", "1d", 0.5, 0.5, 0.5], ["In", "1c", 0.5, 0.5, 0], ["In", "2g", 0, 0.5, 0.7504], ["Te", "4h", 0.2463, 0.2478, 0.1237], ["Te", "4h", 0.2452, 0.747, 0.3711]], "relaxed_in": "r²SCAN+rVV10", "starting_structure": "a calculated one from the Materials Project"}, "values": {"sites": {"Ag1": {"Vzz_1e21_V_per_m2": 1.27, "asymmetry": 0.0}, "Ag2": {"Vzz_1e21_V_per_m2": -1.27, "asymmetry": 0.81}, "Hg1": {"Vzz_1e21_V_per_m2": -1.0, "asymmetry": 0.0, "Vzz_axis": "along c", "isotope": "201Hg", "quadrupole_coupling_size_MHz": 9.33, "highest_NQR_line_MHz": 4.66}, "Hg2": {"Vzz_1e21_V_per_m2": -0.98, "asymmetry": 0.0, "Vzz_axis": "along c", "isotope": "201Hg", "quadrupole_coupling_size_MHz": 9.19, "highest_NQR_line_MHz": 4.6}, "In1": {"Vzz_1e21_V_per_m2": 0.028, "asymmetry": 0.0, "isotope": "115In", "quadrupole_coupling_size_MHz": 0.531, "highest_NQR_line_MHz": 0.089}, "In2": {"Vzz_1e21_V_per_m2": -0.88, "asymmetry": 0.89, "isotope": "115In", "quadrupole_coupling_size_MHz": 16.5, "highest_NQR_line_MHz": 2.57}, "Te1": {"Vzz_1e21_V_per_m2": -26.5, "asymmetry": 0.71}, "Te2": {"Vzz_1e21_V_per_m2": -18.3, "asymmetry": 0.62}}}, "ground_state": {"method": "r²SCAN+rVV10", "program": "dft", "energy_above_hull_meV_per_atom": 3, "magnetic_order": "none"}, "notes_on_the_results": {"notes": ["We haven't compared a gradient at Hg1 and Hg2 with measurement, so the known error doesn't cover it.", "Where the asymmetry is near 1, Vzz's sign and axis say little."]}, "run_times": {"this_property": ["r²SCAN+rVV10 single point with electric field gradients (16 atoms, 64 k-points): 37 s on 4 vCPUs (Intel Xeon)."]}}